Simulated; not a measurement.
{"formula": "In4Se5S", "space_group": "C2/m", "property": "band gap", "method": {"name": "HSE06, without phonons or spin–orbit coupling, but for the values that name the coupling", "program": "dft"}, "notes": ["HSE06's band edges were sought on its k-mesh, at points where the ground state's bands lie at or near their edges, and where its own levels pointed to a narrower gap. So a place that symmetry doesn't fix is usually taken from those bands, and is only rough.", "The change that spin–orbit coupling makes to the gap is from HSE06 made self-consistent with it.", "Coordinates of k are in the reciprocal axes of the conventional cell."], "caution": "The crystal's structure or ground state is in some doubt; see the notes after the results.", "structure": {"cell": {"a": 16.922, "b": 3.912, "c": 7.914, "beta": 106.48}, "sites": [["In", "4i", 0.1716, 0, 0.6199], ["In", "4i", 0.4952, 0, 0.2397], ["Se", "2a", 0, 0, 0], ["Se", "4i", 0.3334, 0, 0.1505], ["Se", "4i", 0.3399, 0, 0.6305], ["S", "2c", 0, 0, 0.5]], "relaxed_in": "r²SCAN+rVV10", "starting_structure": "a calculated one from the Alexandria database"}, "values": {"band_gap_eV": 0.3, "gap_type": "indirect", "valence_top_at": "near k = (0.99, 0.13, −0.5)", "conduction_bottom_at": "Γ", "least_direct_gap_eV": 0.53, "least_direct_gap_at": "Γ", "band_gap_with_spin_orbit_eV": 0.3, "least_direct_gap_with_spin_orbit_eV": 0.48}, "ground_state": {"method": "r²SCAN+rVV10", "program": "dft", "energy_above_hull_meV_per_atom": 65, "band_gap_eV": 0.0, "magnetic_order": "none"}, "notes_on_the_results": {"notes": ["The remaining notes are on the crystal's structure and ground state.", "The ground state's bands, in r²SCAN+rVV10, touch or overlap only slightly, and that functional can close a real gap."], "on_the_method": {"known_error": "In our tests on 27 semiconductors to which it gave under 1 eV, HSE06 missed the measured gap by 0.2 eV on average."}}, "run_times": {"this_property": ["HSE06 single point with band energies, 6 runs (10 atoms): from 20 s (15 k-points, bands at 6 k-points) to 37 s (80 k-points, bands at 5 k-points) on 16 vCPUs (AMD EPYC), summing to 2.9 min.", "r²SCAN+SOC single point with band energies (10 atoms, 135 k-points, with a search for the band edges over many further k-points): 27 s on 16 vCPUs (AMD EPYC).", "HSE06+SOC single point with band energies, 2 runs (10 atoms, 36 k-points): 95 s (bands at 2 k-points) and 2.4 min (bands at 5 k-points) on 32 vCPUs (AMD EPYC).", "r²SCAN single point (10 atoms, 36 k-points): 6 s on 4 vCPUs (Intel Xeon 6975P-C).", "r²SCAN single point (10 atoms, 405 k-points): 12 s on 16 vCPUs (AMD EPYC).", "r²SCAN single point with band energies, 3 runs (10 atoms, 200 k-points): from 8 s (bands at 20 k-points) to 18 s (bands at 282 k-points) on 16 vCPUs (AMD EPYC), summing to 36 s.", "Together these used 3.2 vCPU-hours."]}}